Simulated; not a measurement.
{"material": "Bi(0001) on WO₃(010) (monoclinic tungsten trioxide structure)", "family": "metal films on oxides and halides", "design": {"metal": "Bi(0001)", "substrate": "WO3(010)"}, "interface": "Bi(0001) on WO₃(010) (monoclinic tungsten trioxide structure)", "metal_structure": "α-arsenic", "model": "A clean film on a clean face, at 0 K. It is strained to a common cell with at least six of its atoms to a layer, and never to a smaller one or a multiple of that, even where the two lattices match, so it usually meets the face at many different sites. The work of adhesion is the work to part them, or twice the metal's surface energy if that is less. The contact angle follows from it by the Young–Dupré equation.", "method": "r²SCAN+rVV10 with PAW at 450 eV, in the DFT code. The learned potential PET-MAD searched for the face's reconstruction and the film's placing, and DFT relaxed the lowest that it found, with the ceramic's lower half held and the film's outer layers rigid. There is no dipole correction. Each material's crystal and surface energy, and an insulator's band edges, were calculated once beforehand, and aren't among this design's timed runs.", "check_against_measurements": {"summary": "The work of adhesion was compared with published wetting, mostly read at second hand (Harding 1970, Ogino 1973, Li 1992, Gladkikh 2015, and others). Nearly all is of liquid drops, whose works were divided by 0.78, the median ratio of the liquids' measured tensions to the calculated surface energies. On 46 pairs, changes were 0.73 J/m² off, against 0.84 for predicting none, but changes of substrate alone were no better than predicting none, and Fe, Co and Ni on silica came out about 1 J/m² too low. So the least change is supported only for a change of metal. A single contact angle, fitted to all pairs, does better, at 0.60. Pairs that reacted in the laboratory were left out, though some are allowed here, such as Ti on MgO. The angle was not scored, and the height and the barrier are unchecked. Three pairs that were found later, on Y₂O₃ and BaTiO₃, were missed by 0.4 to 0.6 J/m², and leave those figures nearly as they are. Only 16 of the listed crystals were compared, so the rest are unchecked, as are films of Sb, Bi and compounds.", "properties": {"work of adhesion": {"bar": "missed, with an error in a change of 0.73 J/m² where at most 0.45 was allowed, and 73% of signs right where 80% were needed", "least_change_taken_as_resolved": "0.8 J/m²"}}, "failed": {"a work of adhesion's change between two substrates": "an error in a change of 0.68 J/m², against a bar of 0.45 and 0.60 for predicting no change"}}, "warnings": ["To fit the cell, the film is strained by over 7% in one direction, far more than a thick film would hold. The work to part is that strained film's, while the metal's surface energy, which sets the contact angle and caps the work of adhesion, is the unstrained one.", "A barrier below about 1 eV may be no barrier at all, since r²SCAN's Fermi level stops near its own conduction edge, which lies up to 0.8 eV below HSE06's.", "There is no Hubbard U, and no spin unless the metal is a magnet, so electrons that pass to the oxide's cations are poorly described.", "There is no spin–orbit coupling, which weakens the bonds of metallic bismuth, and lowers the conduction edge of a compound of lead or bismuth."], "work_of_adhesion_J_per_m2": 0.4, "work_to_part_J_per_m2": 0.4, "work_to_part_before_sides_relax_J_per_m2": 0.46, "work_to_part_by_PET_MAD_J_per_m2": 0.27, "given_back_as_sides_relax_J_per_m2": {"film": 0.0, "ceramic": 0.05}, "contact_angle_degrees": 73, "metal_surface_energy_J_per_m2": 0.31, "ceramic_surface_energy_mean_of_both_faces_J_per_m2": 0.78, "first_layer_above_highest_ceramic_atom_angstrom": 1.87, "first_layer_to_nearest_ceramic_atom": {"Bi–O": {"least_angstrom": 2.75, "mean_angstrom": 3.2, "film_atoms": 6, "film_atoms_near_the_least": 4, "near_means_within_angstrom": 0.35}, "Bi–W": {"least_angstrom": 4.08, "mean_angstrom": 4.31, "film_atoms": 6, "film_atoms_near_the_least": 4, "near_means_within_angstrom": 0.35}}, "in_the_top_angstrom_of_a_cell_of_the_bare_face": "2 O", "area_angstrom2": 110.9, "film_principal_strains": [0.0747, -0.0286], "angle_as_laid_between_film_shortest_in_plane_bond_and_face_shortest_repeat_degrees": 0.0, "k_mesh": [4, 2, 1], "electron_barrier_with_HSE06_edges_eV": 0.26, "ceramic_HSE06_gap_on_its_mesh_eV": 3.1, "barrier_range_over_the_middle_atoms_eV": 0.43, "barrier_definition": "The bulk's HSE06 conduction edge, lined up on the electrostatic potential at the slab's middle atoms, less the slab's r²SCAN+rVV10 Fermi level. The range is the span of those atoms' line-ups. That span is between single sites of a thin, relaxed slab, and isn't the mean's error. In 173 test designs the innermost atoms alone moved the mean by at most about 0.25 eV.", "bulk_HSE06_and_r2SCAN_edges_seconds_on_16_CPUs": 1172, "crystals": ["WO₃ is indexed in P21/c, with a = 7.277 Å, b = 7.432 Å, c = 10.402 Å, β = 132.9°, as DFT relaxed it. It started from the Crystallography Open Database's entry 2106382, which PET-MAD relaxed first.", "Bi is indexed in R-3m, with a = 4.521 Å, c = 12.034 Å, as DFT relaxed it. It started from the Crystallography Open Database's entry 9009658, which PET-MAD relaxed first."], "structure_relaxed_by_PET_MAD": {"cell_angstrom": [[-5.446, -5.329, 0.0], [9.911, -10.657, 0.0], [0.0, 0.0, 38.66]], "elements": ["O", "O", "O", "O", "O", "O", "O", "O", "O", "O", "W", "W", "O", "O", "W", "W", "W", "W", "O", "O", "W", "W", "O", "O", "O", "O", "O", "O", "O", "O", "O", "O", "O", "O", "O", "O", "O", "O", "O", "O", "O", "O", "W", "W", "O", "O", "W", "W", "W", "W", "O", "O", "W", "W", "O", "O", "O", "O", "O", "O", "O", "O", "O", "O", "O", "O", "O", "O", "O", "O", "O", "O", "O", "O", "W", "W", "O", "O", "W", "W", "W", "W", "O", "O", "W", "W", "O", "O", "O", "O", "O", "O", "O", "O", "O", "O", "O", "O", "O", "O", "O", "O", "O", "O", "O", "O", "W", "W", "O", "O", "W", "W", "W", "W", "O", "O", "W", "W", "O", "O", "O", "O", "O", "O", "O", "O", "O", "O", "Bi", "Bi", "Bi", "Bi", "Bi", "Bi", "Bi", "Bi", "Bi", "Bi", "Bi", "Bi", "Bi", "Bi", "Bi", "Bi", "Bi", "Bi", "Bi", "Bi", "Bi", "Bi", "Bi", "Bi", "Bi", "Bi", "Bi", "Bi", "Bi", "Bi", "Bi", "Bi", "Bi", "Bi", "Bi", "Bi"], "positions_angstrom": [[-2.93, -5.062, 5.506], [2.025, -10.39, 5.506], [0.324, -2.541, 5.5], [5.279, -7.87, 5.5], [-1.656, -9.302, 7.449], [3.299, -14.63, 7.449], [3.583, -6.534, 7.168], [8.539, -11.863, 7.168], [-1.437, -6.628, 7.172], [3.518, -11.956, 7.172], [2.368, -5.403, 7.977], [7.323, -10.732, 7.977], [-1.313, -3.875, 7.33], [3.642, -9.204, 7.33], [-0.505, -8.024, 7.947], [4.45, -13.353, 7.947], [0.13, -2.454, 7.171], [5.086, -7.783, 7.171], [1.016, -6.576, 7.955], [5.971, -11.905, 7.955], [-2.652, -5.098, 7.167], [2.304, -10.426, 7.167], [1.28, -3.933, 7.634], [6.235, -9.262, 7.634], [5.923, -14.452, 7.674], [0.967, -9.123, 7.674], [-4.087, -6.492, 7.599], [0.868, -11.821, 7.599], [-0.814, -7.94, 9.642], [4.141, -13.269, 9.642], [2.804, -5.347, 9.65], [7.759, -10.675, 9.65], [-2.395, -5.304, 9.49], [2.561, -10.633, 9.49], [-0.299, -2.441, 9.48], [4.656, -7.77, 9.48], [0.852, -6.483, 11.272], [5.807, -11.812, 11.272], [1.321, -3.785, 11.218], [6.276, -9.114, 11.218], [5.989, -14.453, 11.185], [1.033, -9.124, 11.185], [2.196, -5.394, 11.748], [7.151, -10.723, 11.748], [-4.259, -6.399, 11.279], [0.696, -11.728, 11.279], [-0.436, -8.072, 11.793], [4.52, -13.401, 11.793], [0.03, -2.43, 11.188], [4.986, -7.758, 11.188], [-1.587, -9.434, 11.836], [3.368, -14.763, 11.836], [-2.613, -5.136, 11.204], [2.342, -10.465, 11.204], [3.507, -6.754, 11.801], [-1.448, -1.425, 11.801], [-1.736, -6.699, 11.801], [3.22, -12.028, 11.801], [-1.267, -4.022, 11.624], [3.688, -9.351, 11.624], [0.067, -7.936, 13.429], [5.022, -13.264, 13.429], [1.959, -5.219, 13.436], [6.914, -10.547, 13.436], [-3.242, -5.219, 13.567], [1.714, -10.547, 13.567], [0.312, -2.607, 13.574], [5.268, -7.936, 13.574], [-1.536, -9.339, 15.363], [3.412, -14.676, 15.403], [3.46, -6.679, 15.201], [8.417, -12.011, 15.209], [-1.665, -6.75, 15.199], [3.281, -12.094, 15.198], [2.569, -5.118, 15.78], [7.508, -10.459, 15.786], [-1.361, -4.085, 15.199], [3.594, -9.422, 15.18], [-0.196, -7.78, 15.79], [4.751, -13.112, 15.804], [-0.203, -2.724, 15.201], [4.744, -8.059, 15.198], [0.952, -6.424, 15.74], [5.896, -11.753, 15.722], [-2.986, -5.41, 15.242], [1.966, -10.746, 15.242], [1.247, -3.81, 15.837], [6.195, -9.141, 15.844], [6.018, -14.47, 15.804], [1.067, -9.143, 15.801], [-4.325, -6.503, 15.737], [0.625, -11.834, 15.739], [-0.557, -7.792, 17.517], [4.413, -13.102, 17.534], [2.803, -5.283, 17.515], [7.72, -10.667, 17.521], [-2.367, -5.369, 17.381], [2.611, -10.705, 17.365], [-0.585, -2.57, 17.397], [4.325, -7.903, 17.36], [1.129, -6.505, 19.309], [6.063, -11.87, 19.418], [1.192, -3.82, 19.309], [6.141, -9.174, 19.186], [-3.951, -3.945, 19.296], [1.011, -9.277, 19.264], [2.549, -5.112, 19.734], [7.471, -10.445, 19.721], [-4.162, -6.593, 19.12], [0.797, -11.938, 19.072], [-0.114, -7.781, 19.701], [4.798, -13.146, 19.744], [-0.257, -2.676, 19.076], [4.694, -8.021, 19.029], [-1.578, -9.191, 19.676], [3.345, -14.529, 19.617], [-2.818, -5.395, 19.039], [2.134, -10.735, 19.017], [3.788, -6.612, 19.814], [-1.19, -1.281, 19.871], [-1.584, -6.514, 19.852], [3.344, -11.848, 19.869], [-1.429, -3.944, 19.608], [3.532, -9.28, 19.591], [0.152, -7.876, 21.401], [4.963, -13.317, 21.454], [2.252, -5.149, 21.434], [7.111, -10.341, 21.411], [3.503, -8.687, 23.385], [-0.852, -9.593, 23.454], [6.858, -12.24, 23.428], [2.486, -13.155, 23.357], [10.105, -15.836, 23.402], [5.73, -16.678, 23.389], [4.312, -11.303, 24.904], [-0.036, -12.252, 24.928], [7.598, -14.895, 24.952], [3.259, -15.722, 24.963], [1.021, -7.767, 24.982], [6.493, -19.31, 24.934], [1.83, -10.106, 27.536], [2.902, -5.665, 27.536], [5.134, -13.658, 27.536], [6.205, -9.218, 27.536], [8.438, -17.21, 27.536], [9.509, -12.77, 27.536], [3.646, -8.33, 29.149], [-0.729, -9.218, 29.149], [6.949, -11.882, 29.149], [2.574, -12.77, 29.149], [10.253, -15.434, 29.149], [5.878, -16.322, 29.149], [4.39, -10.994, 31.547], [0.015, -11.882, 31.547], [7.693, -14.546, 31.547], [3.319, -15.434, 31.547], [1.086, -7.441, 31.547], [6.622, -18.987, 31.547], [1.83, -10.106, 33.16], [2.902, -5.665, 33.16], [5.134, -13.658, 33.16], [6.205, -9.218, 33.16], [8.438, -17.21, 33.16], [9.509, -12.77, 33.16]]}, "structure_relaxed_by_DFT": {"cell_angstrom": [[-5.446, -5.329, 0.0], [9.911, -10.657, 0.0], [0.0, 0.0, 38.66]], "elements": ["O", "O", "O", "O", "O", "O", "O", "O", "O", "O", "W", "W", "O", "O", "W", "W", "W", "W", "O", "O", "W", "W", "O", "O", "O", "O", "O", "O", "O", "O", "O", "O", "O", "O", "O", "O", "O", "O", "O", "O", "O", "O", "W", "W", "O", "O", "W", "W", "W", "W", "O", "O", "W", "W", "O", "O", "O", "O", "O", "O", "O", "O", "O", "O", "O", "O", "O", "O", "O", "O", "O", "O", "O", "O", "W", "W", "O", "O", "W", "W", "W", "W", "O", "O", "W", "W", "O", "O", "O", "O", "O", "O", "O", "O", "O", "O", "O", "O", "O", "O", "O", "O", "O", "O", "O", "O", "W", "W", "O", "O", "W", "W", "W", "W", "O", "O", "W", "W", "O", "O", "O", "O", "O", "O", "O", "O", "O", "O", "Bi", "Bi", "Bi", "Bi", "Bi", "Bi", "Bi", "Bi", "Bi", "Bi", "Bi", "Bi", "Bi", "Bi", "Bi", "Bi", "Bi", "Bi", "Bi", "Bi", "Bi", "Bi", "Bi", "Bi", "Bi", "Bi", "Bi", "Bi", "Bi", "Bi", "Bi", "Bi", "Bi", "Bi", "Bi", "Bi"], "positions_angstrom": [[-2.93, -5.062, 5.506], [2.025, -10.39, 5.506], [0.324, -2.541, 5.5], [5.279, -7.87, 5.5], [-1.656, -9.302, 7.449], [3.299, -14.63, 7.449], [3.583, -6.534, 7.168], [8.539, -11.863, 7.168], [-1.437, -6.628, 7.172], [3.518, -11.956, 7.172], [2.368, -5.403, 7.977], [7.323, -10.732, 7.977], [-1.313, -3.875, 7.33], [3.642, -9.204, 7.33], [-0.505, -8.024, 7.947], [4.45, -13.353, 7.947], [0.13, -2.454, 7.171], [5.086, -7.783, 7.171], [1.016, -6.576, 7.955], [5.971, -11.905, 7.955], [-2.652, -5.098, 7.167], [2.304, -10.426, 7.167], [1.28, -3.933, 7.634], [6.235, -9.262, 7.634], [5.923, -14.452, 7.674], [0.967, -9.123, 7.674], [-4.087, -6.492, 7.599], [0.868, -11.821, 7.599], [-0.814, -7.94, 9.642], [4.141, -13.269, 9.642], [2.804, -5.347, 9.65], [7.759, -10.675, 9.65], [-2.395, -5.304, 9.49], [2.561, -10.633, 9.49], [-0.299, -2.441, 9.48], [4.656, -7.77, 9.48], [0.852, -6.483, 11.272], [5.807, -11.812, 11.272], [1.321, -3.785, 11.218], [6.276, -9.114, 11.218], [5.989, -14.453, 11.185], [1.033, -9.124, 11.185], [2.196, -5.394, 11.748], [7.151, -10.723, 11.748], [-4.259, -6.399, 11.279], [0.696, -11.728, 11.279], [-0.436, -8.072, 11.793], [4.52, -13.401, 11.793], [0.03, -2.43, 11.188], [4.986, -7.758, 11.188], [-1.587, -9.434, 11.836], [3.368, -14.763, 11.836], [-2.613, -5.136, 11.204], [2.342, -10.465, 11.204], [3.507, -6.754, 11.801], [-1.448, -1.425, 11.801], [-1.736, -6.699, 11.801], [3.22, -12.028, 11.801], [-1.267, -4.022, 11.624], [3.688, -9.351, 11.624], [0.067, -7.936, 13.429], [5.022, -13.264, 13.429], [1.959, -5.219, 13.436], [6.914, -10.547, 13.436], [-3.242, -5.219, 13.567], [1.714, -10.547, 13.567], [0.312, -2.607, 13.574], [5.268, -7.936, 13.574], [-1.512, -9.346, 15.388], [3.434, -14.681, 15.424], [3.463, -6.688, 15.194], [8.422, -12.02, 15.203], [-1.683, -6.748, 15.202], [3.263, -12.087, 15.202], [2.588, -5.132, 15.805], [7.526, -10.473, 15.808], [-1.344, -4.091, 15.186], [3.61, -9.428, 15.174], [-0.213, -7.758, 15.818], [4.734, -13.09, 15.825], [-0.184, -2.732, 15.212], [4.762, -8.064, 15.208], [0.946, -6.402, 15.742], [5.891, -11.731, 15.717], [-2.996, -5.388, 15.252], [1.956, -10.722, 15.252], [1.281, -3.797, 15.813], [6.228, -9.128, 15.822], [6.022, -14.442, 15.787], [1.072, -9.113, 15.786], [-4.338, -6.481, 15.721], [0.611, -11.811, 15.721], [-0.55, -7.774, 17.534], [4.419, -13.078, 17.544], [2.805, -5.289, 17.527], [7.723, -10.676, 17.53], [-2.397, -5.339, 17.347], [2.562, -10.679, 17.346], [-0.496, -2.553, 17.368], [4.411, -7.873, 17.332], [1.12, -6.494, 19.377], [6.054, -11.851, 19.486], [1.207, -3.806, 19.393], [6.161, -9.164, 19.241], [-3.937, -3.921, 19.361], [1.027, -9.258, 19.371], [2.525, -5.139, 19.81], [7.453, -10.466, 19.786], [-4.158, -6.558, 19.104], [0.802, -11.905, 19.088], [-0.152, -7.796, 19.782], [4.767, -13.167, 19.816], [-0.193, -2.624, 19.063], [4.757, -7.968, 19.016], [-1.57, -9.196, 19.709], [3.364, -14.539, 19.62], [-2.782, -5.339, 19.029], [2.171, -10.682, 19.028], [3.769, -6.625, 19.826], [-1.202, -1.292, 19.886], [-1.592, -6.504, 19.845], [3.343, -11.84, 19.878], [-1.402, -3.932, 19.515], [3.563, -9.273, 19.501], [0.085, -7.826, 21.481], [4.917, -13.318, 21.521], [2.29, -5.162, 21.508], [7.171, -10.306, 21.475], [3.52, -8.638, 23.348], [-0.838, -9.568, 23.445], [6.879, -12.218, 23.429], [2.479, -13.106, 23.344], [10.1, -15.786, 23.4], [5.77, -16.61, 23.366], [4.311, -11.245, 24.92], [-0.027, -12.22, 24.969], [7.621, -14.85, 25.018], [3.286, -15.68, 24.969], [1.041, -7.731, 24.992], [6.505, -19.244, 24.944], [1.81, -10.152, 27.411], [2.881, -5.712, 27.411], [5.113, -13.705, 27.411], [6.185, -9.264, 27.411], [8.417, -17.257, 27.411], [9.488, -12.817, 27.411], [3.625, -8.376, 29.023], [-0.75, -9.264, 29.023], [6.929, -11.929, 29.023], [2.554, -12.817, 29.023], [10.232, -15.481, 29.023], [5.858, -16.369, 29.023], [4.369, -11.041, 31.422], [-0.006, -11.929, 31.422], [7.673, -14.593, 31.422], [3.298, -15.481, 31.422], [1.066, -7.488, 31.422], [6.602, -19.034, 31.422], [1.81, -10.152, 33.035], [2.881, -5.712, 33.035], [5.113, -13.705, 33.035], [6.185, -9.264, 33.035], [8.417, -17.257, 33.035], [9.488, -12.817, 33.035]]}, "run_times": ["search of a film's placings with PET-MAD (164 atoms): 145 s on 16 vCPUs (AMD EPYC).", "r²SCAN+rVV10 relaxation of a slab, 5 runs (36 to 164 atoms): 41 to 824 s each on 16 vCPUs (AMD EPYC).", "r²SCAN+rVV10 levels of a slab (164 atoms): 416 s on 16 vCPUs (Intel Xeon)."]}